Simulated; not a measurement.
{"formula": "Sr2Ca6Mn7TiO24", "space_group": "P1", "property": "band gap", "method": {"name": "HSE06, without phonons or spin–orbit coupling", "program": "dft", "known_error": "In our tests on 44 magnetic insulators of 3d metals, HSE06 missed the measured gap, mostly an edge of absorption, by 0.7 eV on average, and was usually too wide."}, "notes": ["Whether the gap is direct is left open, since the calculated cell is nearly 4 copies of a smaller one, whose bands it folds together.", "The remaining notes are on the crystal's structure and ground state.", "r²SCAN+U can choose the wrong magnetic order, or give one to a crystal that really has none."], "structure": {"cell": {"a": 7.51, "b": 7.512, "c": 7.523, "alpha": 90.04, "beta": 90.04, "gamma": 90.05}, "sites": [["Sr", "1a", 0, 0, 0], ["Sr", "1a", 0.4973, 0.9791, 0.9815], ["Ca", "1a", 0.0003, 0.512, 0.4998], ["Ca", "1a", 0.0036, 0.0033, 0.501], ["Ca", "1a", 0.4952, 0.4809, 0.9721], ["Ca", "1a", 0.4983, 0.4732, 0.4763], ["Ca", "1a", 0.4996, 0.9783, 0.473], ["Ca", "1a", 0.9982, 0.5028, 0.0107], ["Mn", "1a", 0.249, 0.2431, 0.2417], ["Mn", "1a", 0.2493, 0.2441, 0.7361], ["Mn", "1a", 0.2489, 0.7385, 0.243], ["Mn", "1a", 0.2488, 0.7396, 0.7371], ["Mn", "1a", 0.7487, 0.2428, 0.2413], ["Mn", "1a", 0.7487, 0.7385, 0.2429], ["Mn", "1a", 0.7489, 0.74, 0.7367], ["Ti", "1a", 0.7494, 0.2437, 0.736], ["O", "1a", 0.0035, 0.2663, 0.6992], ["O", "1a", 0.2117, 0.7705, 0.4902], ["O", "1a", 0.2157, 0.2755, 0.989], ["O", "1a", 0.2203, 0.9914, 0.7596], ["O", "1a", 0.2215, 0.4904, 0.276], ["O", "1a", 0.273, 0.9903, 0.2193], ["O", "1a", 0.2792, 0.7078, 0.991], ["O", "1a", 0.2824, 0.4928, 0.7045], ["O", "1a", 0.2894, 0.2111, 0.4882], ["O", "1a", 0.4948, 0.2269, 0.7698], ["O", "1a", 0.4984, 0.2753, 0.2067], ["O", "1a", 0.4989, 0.7176, 0.28], ["O", "1a", 0.4988, 0.7735, 0.7049], ["O", "1a", 0.7121, 0.2114, 0.4841], ["O", "1a", 0.7173, 0.7031, 0.991], ["O", "1a", 0.72, 0.4967, 0.7032], ["O", "1a", 0.7247, 0.9899, 0.2152], ["O", "1a", 0.7745, 0.9877, 0.7617], ["O", "1a", 0.7761, 0.4908, 0.2794], ["O", "1a", 0.7793, 0.2741, 0.9931], ["O", "1a", 0.7886, 0.7757, 0.4901], ["O", "1a", 0.9995, 0.2152, 0.2751], ["O", "1a", 0.9993, 0.7531, 0.2095], ["O", "1a", 0.9996, 0.7015, 0.7701]], "relaxed_in": "r²SCAN+U (U = 1.7 eV on Mn and 1.4 eV on Ti)", "starting_structure": "a calculated one from the Materials Project"}, "values": {"band_gap_eV": 1.83, "gap_type": null, "least_direct_gap_eV": null, "sizes_of_the_largest_moments_within_atomic_spheres_μB": {"Mn": 2.58}}, "ground_state": {"method": "r²SCAN+U", "program": "dft", "energy_above_hull_meV_per_atom": 27, "band_gap_eV": 0.93, "magnetic_order": "ferrimagnetic"}, "notes_on_the_results": {"notes": ["The remaining notes are on the crystal's structure and ground state.", "The crystal's relaxation began in space group Amm2 with 40 atoms in the primitive cell, and didn't keep that symmetry."]}, "run_times": {"this_property": ["HSE06 single point (40 atoms, 16 k-points, spin-polarised): 1.9 min on 16 vCPUs (AMD EPYC)."]}}